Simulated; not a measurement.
{"formula": "Zr6FeAu2", "space_group": "P-62m", "property": "plasma frequency and Fermi velocity", "method": {"name": "r²SCAN", "program": "The DFT code and BoltzTraP2 26.3.1", "known_error": "In our tests on 28 metals, its plasma frequencies missed the measured ones by 13% in the median and were mostly too high, most of all in the magnets Fe and FeSn, at 1.7 and 2.6 times the measured."}, "notes": ["BoltzTraP2 interpolated the bands from 266 irreducible k-points. The sums over the Fermi surface are at 300 K, without spin–orbit coupling. The plasma frequency is Drude's, unscreened. All electrons are taken to have one mean free path λ, which isn't calculated. Correlations that make electrons heavier are left out.", "These are the figures of the magnetic order that is given, and can change much with that order.", "The remaining notes are on the crystal's structure and ground state.", "r²SCAN puts the magnetic metals Cr, Fe and Co too low in energy beside many of their compounds, so one that has been made can seem unstable, most of all where that element is among its competing phases."], "caution": "The crystal's structure or ground state is in some doubt; see the notes after the results.", "structure": {"cell": {"a": 7.872, "c": 3.395}, "sites": [["Zr", "3f", 0.4008, 0, 0], ["Zr", "3g", 0.7591, 0, 0.5], ["Fe", "1a", 0, 0, 0], ["Au", "2d", "1/3", "2/3", 0.5]], "relaxed_in": "r²SCAN", "starting_structure": "a calculated one from the Alexandria database"}, "values": {"plasma_frequency_eV": 3.22, "rms_fermi_velocity_1e5_m_per_s": 2.81, "resistivity_times_mean_free_path_1e-16_ohm_m2": 14.2, "lowest_plasma_frequency_eV": 2.44, "highest_plasma_frequency_eV": 4.39, "resistivity_times_mean_free_path_along_best_axis_1e-16_ohm_m2": 8.03, "resistivity_times_mean_free_path_along_worst_axis_1e-16_ohm_m2": 23.1, "spin_polarisation_of_current_percent": -9}, "ground_state": {"method": "r²SCAN", "program": "dft", "energy_above_hull_meV_per_atom": 78, "magnetic_order": "ferrimagnetic", "kind_of_order_is_decided_in_this_method": false}, "notes_on_the_results": {"notes": ["The plasma frequency is 2.44 eV in the ab plane and 4.39 along c, with a root mean square of 3.22.", "The resistivity times λ is 23.1 × 10⁻¹⁶ Ω m² in the ab plane and 8.03 along c, with a harmonic mean of 14.2.", "The mean plasma frequency is 2.17 eV for the majority spin and 2.38 eV for the minority spin, which add in squares. In these sums the two spins have 0.47 and 0.56 states per eV and atom, with root-mean-square velocities of 2.80 and 2.81 × 10⁵ m/s. With one relaxation time, the current's spin polarisation is 9%, in favour of the minority spin.", "The remaining notes are on the crystal's structure and ground state.", "The magnetic order is undecided, since the lowest states are too close to rank with confidence. DFT often gives a metal weak moments that the real one lacks, so this one's may not be real."]}, "run_times": {"this_property": ["r²SCAN single point with band energies, 5 runs (9 atoms, 735 k-points, spin-polarised): from 31 s (bands at 56 k-points) to 61 s (bands at 320 k-points) on 16 vCPUs (AMD EPYC), summing to 3.8 min.", "BoltzTraP2, band interpolation and Boltzmann transport, 3 runs (9 atoms, 20 bands): from 5 s (56 irreducible k-points) to 5 s (266 irreducible k-points) on 4 vCPUs (AMD EPYC), summing to 15 s.", "Together these used 62 vCPU-minutes."]}}